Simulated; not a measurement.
{"formula": "Y2ZrS5", "space_group": "Cmcm", "property": "orbital make-up of the electronic states", "method": {"name": "r²SCAN+rVV10, with Löwdin's projections of the states", "program": "our DFT code", "known_error": "In our tests on 61 crystals, our DFT code and VASP agreed within 0.05 eV on a centre and 1 point on a share nine times in ten, but another choice of orbitals often changes a share by 10 to 60% of itself, and typically moves a centre by 0.1 eV, or by 0.3 for an early metal's d and 0.7 for a metal's p."}, "notes": ["Our DFT code projects the states on free atoms' orbitals, made orthogonal by Löwdin's method, and our own script averages over energy, so counts and shares are approximate.", "A shell's centre is the mean energy of the middle 80% of its filled states, over all its element's atoms, and its marks are the means around their 10% and 90% points. Its count includes its share of the bonds, so a formally empty shell has one too.", "Energies are from the valence-band top, and states are counted down to −17 eV. A shell may have gaps between its marks, so its centre is a mean and needn't be a level. Weight in a distant band can pull a mark far out, and the centre too.", "The shares of the highest filled and the lowest empty state are means over any states that are degenerate with them. Those within 0.3 eV can differ, since a flatter band nearby can outweigh that state.", "The rest of the states lies in shells that aren't named, such as most elements' outer s, or in no orbital, as between the atoms. Most metals' empty p shells aren't projected on, so their neighbours' counts and shares take in part of that weight.", "The d shell of Y is wide enough to take in part of the neighbours' states, so its weight in the filled states can be too high.", "The remaining notes are on the crystal's structure and ground state.", "The gap in r²SCAN+rVV10 is typically 20 to 30% too narrow, by our tests."], "caution": "The crystal's structure or ground state is in some doubt; see the notes after the results.", "structure": {"cell": {"a": 5.204, "b": 12.984, "c": 12.7}, "sites": [["Y", "8f", 0, 0.1458, 0.0612], ["Zr", "4c", 0, 0.8064, 0.25], ["S", "4c", 0, 0.262, 0.25], ["S", "8f", 0, 0.0493, 0.6235], ["S", "8f", 0, 0.3115, 0.5814]], "relaxed_in": "r²SCAN+rVV10", "starting_structure": "a calculated one from the Alexandria database"}, "values": {"filled_shells": {"Y 4d": {"electrons_per_atom": 1.7, "centre_eV": null, "lower_mark_eV": null, "upper_mark_eV": -1.2}, "Zr 4d": {"electrons_per_atom": 2.5, "centre_eV": null, "lower_mark_eV": null, "upper_mark_eV": -1.4}, "S 3p": {"electrons_per_atom": 4.7, "centre_eV": -2.15, "lower_mark_eV": -3.6, "upper_mark_eV": -0.8}}, "shares_within_0.3_eV_of_the_valence_band_top_percent": {"S 3p": 89, "Y 4d": 6, "Zr 4d": 2, "the rest": 4}, "shares_within_0.3_eV_of_the_conduction_band_bottom_percent": {"Zr 4d": 66, "Y 4d": 17, "S 3p": 10, "the rest": 6}, "shares_of_the_highest_filled_state_percent": {"S 3p": 91, "Y 4d": 6, "Zr 4d": 1, "the rest": 3}, "shares_of_the_lowest_empty_state_percent": {"Zr 4d": 58, "Y 4d": 31, "S 3p": 4, "the rest": 7}}, "ground_state": {"method": "r²SCAN+rVV10", "program": "our DFT code", "energy_above_hull_meV_per_atom": 120, "magnetic_order": "none"}, "notes_on_the_results": {"notes": ["Part of Y 4d lies far down, among the s bands, which pull its lower mark down to −11.8 eV, and can pull its centre too, which comes out at −3.50 eV, so neither is given as a value.", "Part of Zr 4d lies far down, among the s bands, which pull its lower mark down to −9.4 eV, and can pull its centre too, which comes out at −3.24 eV, so neither is given as a value.", "The remaining notes are on the crystal's structure and ground state.", "The crystal lies 120 meV per atom above another structure of this formula, one from the Materials Project in space group Pnma."]}, "run_times": {"this_property": ["Our DFT code, r²SCAN+rVV10 single point with density of states (16 atoms, 75 k-points, 720-point k-mesh for the density of states): 34 s on 16 vCPUs (AMD EPYC)."]}}